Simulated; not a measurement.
{"formula": "SrN2Br2", "space_group": "C2/m", "property": "refractive index and optical absorption", "method": {"name": "r²SCAN+rVV10 by independent particles, moved to HSE06's gap, without excitons, local fields, phonons or spin–orbit coupling", "program": "dft", "known_error": "In our tests on 54 crystals with direct gaps over 1.2 eV, it missed the refractive index measured below the gap by 3% on average, while Abbe numbers were about a quarter too high, and absorption near the edge was often only half the measured."}, "notes": ["Local fields would lower the index and the absorption most for light polarised perpendicular to its layers. In our tests on four layered semiconductors, that index less the one within the layers was 0.2 to 0.6 too high, so a large birefringence may be half the real one, and a small one many times too small or of the wrong sign.", "The onsets rest on HSE06's gap, which is too narrow in such halides, and leave out excitons, which lower a real edge and so take back part of that error. In our tests on five, that gap lay from 1.5 eV under the measured edge of absorption to 0.3 above it.", "The remaining notes are on the crystal's structure and ground state.", "The gap in r²SCAN+rVV10 is typically 20 to 30% too narrow, by our tests."], "caution": "Some of these results are doubtful; see the notes after them.", "structure": {"cell": {"a": 7.852, "b": 4.553, "c": 9.161, "beta": 99.6}, "sites": [["Sr", "2a", 0, 0, 0], ["N", "4i", 0.0469, 0, 0.4621], ["Br", "4i", 0.3671, 0, 0.1725]], "relaxed_in": "r²SCAN+rVV10", "starting_structure": "a calculated one from the Alexandria database"}, "values": {"refractive_index_at_long_wavelengths": 1.59, "electronic_permittivity": 2.52, "refractive_index_at_589_nm": 1.61, "refractive_index_at_589_nm_by_polarisation": {"at 35° from c": 1.57, "along b": 1.6, "at 26° from a": 1.64}, "birefringence_at_long_wavelengths": 0.067, "birefringence_at_589_nm": 0.069, "abbe_number": 41, "onset_of_direct_absorption_at_1_per_μm_eV": 6.47, "onset_above_band_gap_eV": 0.13, "onset_of_direct_absorption_at_10_per_μm_eV": 6.79, "direct_absorption_at_589_nm_per_μm": 0, "efficiency_of_an_ideal_solar_cell_0.5_μm_thick_by_direct_absorption_percent": 0.0}, "ground_state": {"method": "r²SCAN+rVV10", "program": "dft", "energy_above_hull_meV_per_atom": 49, "magnetic_order": "none"}, "notes_on_the_results": {"notes": ["Every transition is moved up by 0.86 eV, which makes the least direct gap 6.41 eV, as in HSE06. The band gap in HSE06 is 6.34 eV, and without phonons nothing is absorbed between the two.", "The transition across r²SCAN+rVV10's least direct gap, at Γ, is weak: its Kane energy 2|p|²/m is 0.29 eV, as a mean over polarisations. The first transition at that point whose mean Kane energy is 1 eV or more lies 0.08 eV higher.", "Some polarisation reaches 1 per μm at 6.42 eV, and at 6.51 eV all of them do, a spread of 0.09 eV. The first polarisation lies at 23° from c and the last at 40° from a, 64° apart.", "Up to 13 eV, the mean ε₂, smoothed by 0.1 eV, has peaks of 2.7 at 7.5 eV, 3.9 at 9.7 eV and 4.1 at 11.2 eV.", "Spin–orbit coupling, which is left out, narrows the band gap by 0.08 eV, and may move the onsets by as much.", "The remaining notes are on the crystal's structure and ground state.", "Started from a learned potential's guess instead, DFT relaxes the crystal into another form, with space group P-3m1 and 29.05 Å³ per atom, which is 6 meV per atom lower, and which the energy above the hull doesn't count."]}, "run_times": {"this_property": ["HSE06 single point with band energies (5 atoms, 32 k-points, bands at 2 k-points): 9 s on 16 vCPUs (Intel Xeon).", "r²SCAN+rVV10 single point with independent-particle optics (5 atoms, 108 k-points, 53 bands, k·p interpolation between the k-points): 60 s on 4 vCPUs (Intel Xeon).", "r²SCAN+rVV10 single point with independent-particle optics (5 atoms, 108 k-points, 1 k-point for the optics, 23 empty bands): 23 s on 4 vCPUs (Intel Xeon).", "Together these used 7.9 vCPU-minutes."]}}